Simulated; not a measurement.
{"formula": "Co2ZnSn", "space_group": "Fm-3m", "property": "magnetic ground state among collinear orders", "method": {"name": "r²SCAN", "program": "dft", "known_error": "On metals of V to Ni other than oxides and halides in our tests, it told rightly whether a magnet has a net moment or is an antiferromagnet in 82 of 96, made strong magnets' net moments 14% too large on average, and gave moments to 13 of 22 that have no magnetic order. Its competing phases and elements may have used any of our builds. Put on one zero, their energies agreed within 0.13 meV per atom in nine of ten, but about one magnetic run in fifty ended in another state."}, "notes": ["The moments are spins alone, and a site's is that within a sphere whose radius is about 0.4 of its atom's shortest bond.", "The values with spin–orbit coupling rest on a further run, with no atom moved and the spins started along c. All the others leave it out.", "r²SCAN puts the magnetic metals Cr, Fe and Co too low in energy beside many of their compounds, so one that has been made can seem unstable, most of all where that element is among its competing phases. r²SCAN puts grey tin, the reference for Sn, about 0.1 eV per atom too far below white tin, the metal (against the real difference in Mehl et al., arXiv:2010.07168). So a metal's formation energy can be about 0.1 eV too high for each Sn atom, as our fit to measured intermetallics also finds, with a wide scatter. That changes its energy above the hull only where elemental Sn is a competing phase.", "Plain r²SCAN's moments in the antiferromagnetic metals that we tested were about right where the measured ones are large, but 1 to 2 μB too high where those are about 2 μB or less. Plain r²SCAN also gives moments, small or large, to many metals that have no magnetic order."], "caution": "Some of these results are doubtful; see the notes after them.", "values": {"magnetic_order": "antiferromagnetic", "kind_of_order_is_decided_in_this_method": true, "net_moment_μB_per_formula_unit": 0.0, "site_moments_μB": {"Co": [0.9, -0.9]}, "with_spin_orbit": {"sizes_of_spin_moments_μB": {"Co": 0.91}}, "without_it_on_the_same_k_points": {"sizes_of_spin_moments_μB": {"Co": 0.91}}, "list_of_orders": [{"order": "the ground state's order (spins opposed in 1/3 of the Co–Co pairs at 2.98 Å)", "energy_meV_per_magnetic_atom": -22}, {"order": "spins opposed in 2/3 of the Co–Co pairs at 2.98 Å", "energy_meV_per_magnetic_atom": -8.1}, {"order": "parallel spins", "energy_meV_per_magnetic_atom": 0}, {"order": "spins opposed in half of the Co–Co pairs at 2.98 Å", "energy_meV_per_magnetic_atom": 16.2}, {"order": "spins opposed in all of the Co–Co pairs at 2.98 Å (0.5 μB on Co)", "energy_meV_per_magnetic_atom": 66}]}, "structure": {"cell": {"a": 5.963}, "sites": [["Co", "8c", 0.25, 0.25, 0.25], ["Zn", "4a", 0, 0, 0], ["Sn", "4b", 0.5, 0.5, 0.5]], "relaxed_in": "r²SCAN", "starting_structure": "a calculated one from the Alexandria database"}, "ground_state": {"method": "r²SCAN", "program": "dft", "energy_above_hull_meV_per_atom": 117}, "notes_on_the_results": {"notes": ["By their coarse meshes of k-points, the list's energies can be several meV off.", "Spins are opposed in 1/3 of the Co–Co pairs at 2.98 Å and in 2/3 at 4.22 Å. The spins form alternating (100) layers, 3.0 Å apart.", "This is the lowest state found from seven collinear starts. The list's distances and energies, per Co, are from rougher runs with fewer k-points, on the structure relaxed from parallel spins. With the two compared states relaxed and with the full k-points, this state lies 32 meV per Co below parallel spins. The list leaves out the state without moments, which lies at +68.", "In its magnetic order, a distortion strains the crystal by up to 2.4%, which is averaged out in the structure that is given."]}}